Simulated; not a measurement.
{"formula": "SrAl2Sb2", "space_group": "R-3m", "property": "Bader charges", "method": {"name": "r²SCAN+rVV10, with Bader's analysis of the density", "program": "our DFT code", "known_error": "In our tests on over 100 crystals, our DFT code's and VASP's mean charges of an element differed by 0.01 e in the median, and by about 0.3 e at most, in perchlorates, where our DFT code's match a calculation with all the electrons."}, "notes": ["A Bader charge is not an oxidation state: in a salt it's usually smaller, and in an alloy it also counts how the atoms share the space.", "Our own script averages the atoms' charges, and gives any maximum of the density on a bond between two like atoms of a non-metal or metalloid to those atoms.", "The values leave out spin–orbit coupling."], "caution": "Some of these results are doubtful; see the notes after them.", "values": {"mean_charges_e": {"Sr": 1.4, "Al": null, "Sb": -1.91}, "mean_basin_volumes_Å3": {"Sr": 20.7, "Al": 12.9, "Sb": 48.3}, "electrons_outside_the_atoms_per_formula_unit": null}, "structure": {"cell": {"a": 4.362, "c": 27.109}, "sites": [["Sr", "3a", 0, 0, 0], ["Al", "6c", 0, 0, 0.4531], ["Sb", "6c", 0, 0, 0.2523]], "relaxed_in": "r²SCAN+rVV10", "starting_structure": "a calculated one from the Alexandria database"}, "ground_state": {"method": "r²SCAN+rVV10", "program": "our DFT code", "energy_above_hull_meV_per_atom": 36, "magnetic_order": "none"}, "notes_on_the_results": {"notes": ["The density has maxima away from the nuclei, whose 0.64 electrons per formula unit belong to no atom.", "Some are so faint that a small change of the density could remove them. Al has +1.53 e with them and about +1.21 without, so its charge is not settled.", "The basins leave out 4% of the cell, where the density is under 0.001 electrons per bohr³ or belongs to no atom.", "The remaining notes are on the crystal's structure and ground state.", "In r²SCAN+rVV10, a gap as narrow as this crystal's is often half the real one, or less."]}, "run_times": {"this_property": ["Our DFT code, r²SCAN+rVV10 single point with Bader charges (5 atoms, 338 k-points): 11 s on 4 vCPUs (AMD EPYC)."]}}